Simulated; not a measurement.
{"material": "amorphous Si₄₅C₂₃H₂₁N₁₁ at 2.408 g/cm³", "nominal_atomic_percent": {"C": 23.0, "H": 21.0, "N": 11.0, "Si": 45.0}, "how_its_cells_were_made": "Learned potentials (NEPs) cooled 6 melts of about 119 atoms (starting temperature 3300 to 4000 K) at 8.7 to 120 K/ps, at the stated density. Of several coolings of each, the amorphous one of lowest energy was annealed by the learned potential PET-MAD. The amorphous ones were 6 from the NEP fitted to PBEsol. VASP, in r²SCAN+rVV10 without spin, then relaxed each glass's atoms at 0 K. Springs hindered gas molecules from forming while it was hot. The density is an input. So fast a quench leaves far more dangling bonds than a real film has, and the composition may really crystallise or unmix.", "cell": "Number 5 of 6. One cell's values scatter about the glass's.", "atoms_in_the_cell": {"C": 27, "H": 25, "N": 13, "Si": 53}, "structure": {"method": "A learned potential's quench, last relaxed in r²SCAN+rVV10 by our DFT code.", "cubic_cell_side_angstrom": 11.168, "positions_angstrom": {"C": [[7.19, 10.4, 6.76], [6.79, 4.58, 6.03], [6.36, 8.69, 4.36], [8.82, 7.55, 5.75], [1.48, 10.07, 4.82], [3.83, 10.48, 3.93], [4.78, 5.84, 3.51], [2.17, 10.13, 1.27], [0.11, 3.84, 2.71], [2.55, 1.92, 2.94], [11.1, 0.56, 1.62], [1.06, 2.91, 8.31], [2.43, 2.02, 11.1], [6.15, 7.56, 7.21], [7.58, 6.87, 2.75], [0.41, 8.29, 7.04], [3.2, 7.55, 5.68], [2.69, 4.83, 1.53], [3.37, 7.41, 8.35], [2.22, 4.68, 4.64], [5.74, 1.61, 7.09], [2.29, 7.64, 2.99], [2.69, 1.59, 5.88], [5.39, 6.56, 10.34], [5.15, 9.19, 9.81], [4.18, 10.04, 6.88], [5.0, 8.58, 1.89]], "H": [[7.54, 8.67, 0.13], [4.92, 1.96, 0.93], [0.7, 6.65, 0.94], [6.41, 3.94, 10.66], [8.23, 5.94, 7.94], [11.05, 4.11, 6.12], [9.05, 9.12, 3.59], [10.91, 9.87, 9.19], [6.74, 4.04, 3.35], [4.78, 2.6, 9.82], [8.11, 1.18, 8.51], [10.58, 9.09, 0.91], [8.84, 10.55, 0.61], [9.13, 3.6, 6.98], [7.68, 7.91, 9.43], [10.12, 7.62, 9.45], [10.22, 6.41, 3.48], [9.63, 3.24, 9.46], [8.7, 6.92, 0.14], [9.15, 1.05, 10.69], [6.0, 3.98, 8.63], [3.44, 0.96, 8.44], [8.4, 1.19, 2.19], [0.72, 8.45, 10.7], [10.54, 5.27, 8.6]], "N": [[8.18, 1.71, 5.48], [9.89, 10.4, 5.94], [2.89, 4.81, 9.75], [1.62, 5.56, 7.28], [9.3, 4.01, 4.42], [0.85, 0.09, 7.34], [4.72, 3.2, 4.62], [0.43, 4.26, 10.85], [2.4, 9.8, 9.4], [3.0, 7.5, 0.06], [9.25, 4.84, 1.52], [3.79, 3.7, 7.21], [10.99, 1.83, 5.41]], "Si": [[0.29, 9.89, 1.8], [5.42, 0.36, 3.68], [4.3, 1.58, 10.78], [3.59, 6.4, 9.82], [1.88, 3.81, 2.98], [4.81, 8.07, 0.14], [5.83, 10.88, 10.24], [0.39, 10.01, 6.23], [4.55, 4.67, 1.96], [6.83, 0.48, 8.2], [7.47, 10.04, 0.69], [10.47, 2.77, 3.98], [2.44, 0.54, 4.33], [3.13, 6.39, 4.25], [5.85, 7.3, 3.12], [2.01, 7.25, 7.17], [2.15, 3.99, 11.12], [0.8, 5.21, 5.79], [3.21, 9.41, 5.4], [4.48, 6.65, 6.88], [8.32, 3.48, 5.74], [10.5, 3.76, 0.99], [5.57, 3.55, 7.28], [1.86, 0.96, 1.45], [10.91, 3.98, 9.22], [7.54, 6.36, 6.68], [1.07, 1.72, 9.86], [2.06, 9.03, 10.91], [10.28, 8.59, 8.35], [9.61, 0.73, 5.14], [8.74, 9.34, 6.68], [3.31, 3.35, 5.56], [2.09, 6.63, 1.45], [9.85, 5.01, 3.13], [10.38, 1.57, 0.16], [9.7, 0.93, 2.86], [1.17, 10.84, 8.92], [10.75, 7.33, 5.52], [4.02, 0.8, 7.06], [6.12, 5.19, 0.23], [1.02, 1.72, 6.73], [6.71, 0.8, 5.69], [3.8, 9.18, 8.53], [6.25, 7.77, 9.09], [8.05, 6.07, 1.2], [0.79, 8.63, 3.75], [8.11, 8.03, 4.05], [4.44, 2.43, 3.03], [6.31, 9.74, 2.67], [3.35, 9.24, 2.52], [5.92, 9.16, 6.23], [5.82, 4.54, 4.43], [2.45, 4.26, 8.14]]}}, "density": {"method": "It's an input.", "g_per_cm3": 2.41}, "pressure": {"method": "The static pressure at that density, in r²SCAN+rVV10 by our DFT code.", "known_error": "It was within 1.5 GPa of VASP's in 19 films. It depends on the quench, and isn't a prediction of a deposited film's stress.", "gpa": -2.5}, "thermal_conductivity": {"method": "Calculated by the harmonic theory of Allen and Feldman, in r²SCAN+rVV10 without spin, by our plane-wave PAW DFT code. That relaxed the cell's atoms again at its volume, to 0.003 eV/Å, and found its force constants by perturbation theory, at 500 eV and the k-point (¼, ¼, ¼). They were interpolated to 4×4×4 wavevectors, with the long-ranged forces of the Born charges. A mode's diffusivity sums its couplings to the others by the heat flux, and we gave that sum's delta function a Gaussian's standard deviation of 1.6 meV, which is four spacings of the lower half of the modes. The modes have Bose–Einstein statistics, and the structure is frozen at every temperature. Anharmonicity, the long free paths of sound waves, any electrons' heat and a film's interfaces are left out.", "known_error": "It failed its check, and can read far too low. For 17 films of silicon nitride, silicon and carbon at room temperature, it gave a median 0.7 of the measured value, and 0.4 to 1.0 for eight in ten. It told them apart no better than one constant does. Hydrogenated silicon came out at a third of the measured value, and a bulk diamond-like carbon at under a tenth. Three carbon films read 0.8 to 1.5 at room temperature, and 0.4 to 0.9 at 100 K.", "cautions": ["Some of these results are doubtful; see the notes after them."], "at_300_k_w_per_m_k": 0.897, "along_x_y_and_z_at_300_k_w_per_m_k": [0.76, 0.957, 0.975], "by_temperature_w_per_m_k": {"100 K": 0.377, "150 K": 0.577, "200 K": 0.72, "250 K": 0.823, "300 K": 0.897, "400 K": 0.993, "500 K": 1.05, "600 K": 1.08}, "notes_on_the_results": {"cautions": ["In this cell, halving or doubling the Gaussian changes the value at 100 K by 18%."]}}, "dielectric_response": {"method": "Perturbation theory in r²SCAN+rVV10 by our DFT code, on a shifted 2×2×2 mesh, with the ions' part from the harmonic modes at Γ. One soft mode can dominate that part in a cell.", "known_error": "These weren't checked against measurements, and defect levels in a quenched cell's gap can inflate them. In 16 cells the electronic constant was a median 7% above that of a method in VASP, and the static one 11%.", "electronic_dielectric_constant": 6.43, "static_dielectric_constant": 9.82, "mean_born_charges_e": {"C": -2.51, "H": -0.57, "N": -2.87, "Si": 2.25}}, "run_times": ["r²SCAN+rVV10 relaxation, perturbation theory with a field and Allen–Feldman sums in our DFT code (118 atoms): 728 s on 16 vCPUs (AMD EPYC)."]}